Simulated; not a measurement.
{"formula": "Sr2InF7", "space_group": "P2_1/c", "property": "lattice thermal conductivity", "of": {"temperature_K": 600}, "method": {"name": "the phonons' Boltzmann equation with three-phonon, four-phonon and isotope scattering, and wave-like tunnelling between branches, on forces from r²SCAN", "program": "The DFT code, phono3py 4.13 and FourPhonon 1.3, with our own scripts for the force constants", "known_error": "In our tests near 300 K, some in PBEsol, crystals that were too anharmonic for this method or had imaginary modes came out at 0.3 to 4 times the measured value."}, "notes": ["An element's sites are numbered in the order in which the structure lists them.", "Wavevectors q are in the reciprocal axes of the conventional cell.", "The remaining notes are on the crystal's structure and ground state.", "The gap of a halide in r²SCAN is typically 25 to 35% too narrow, by our tests."], "caution": "Some of these results are doubtful; see the notes after them.", "values": {"conductivity_W_per_m_K": null}, "structure": {"cell": {"a": 5.46, "b": 12.288, "c": 8.302, "beta": 90.65}, "sites": [["Sr", "4e", 0.2366, 0.0622, 0.3244], ["Sr", "4e", 0.2359, 0.7211, 0.4457], ["In", "4e", 0.2795, 0.1251, 0.7874], ["F", "4e", 0.0126, 0.2448, 0.3065], ["F", "4e", 0.0139, 0.1043, 0.5899], ["F", "4e", 0.2003, 0.5419, 0.2879], ["F", "4e", 0.2079, 0.1414, 0.0348], ["F", "4e", 0.368, 0.5729, 0.6256], ["F", "4e", 0.4941, 0.1042, 0.5745], ["F", "4e", 0.4947, 0.229, 0.2981]], "relaxed_in": "r²SCAN", "starting_structure": "a measured one from the Crystallography Open Database"}, "ground_state": {"method": "r²SCAN", "program": "dft", "energy_above_hull_meV_per_atom": 0, "magnetic_order": "none"}, "notes_on_the_results": {"notes": ["The conductivity isn't settled, since at 600 K the calculated widths of its phonons are on average 10.7% of their frequencies, and we trust this perturbation theory only up to 8%. The fitted force constants give no imaginary phonon.", "The solution itself came to 1.15 W/(m K), as a mean over directions. That and the figures below may be far off, and count as no values. In our tests, crystals that were too anharmonic mostly came out at 0.4 to 0.9 times their measured conductivities, but CuI at 4 times. The force constants were fitted to the forces in 70 randomly displaced supercells, with Born charges found by perturbation theory with r²SCAN.", "By direction, the solution came to 1.14 W/(m K) along a, 1.11 along b and 1.20 along c.", "The heat capacity is 2.88 MJ/(m³ K). In displacements as large as classical thermal motion's, the cubic forces are 29% of the harmonic ones. The strongest bonds set that figure, which says little of a loosely held atom. Over all the modes, most of which carry little heat, the phonons' widths are on average 10.7% of their frequencies. Four-phonon collisions make 15% of the scattering of those that carry the heat.", "Half of the heat is carried by phonons below 46 cm⁻¹, and nine tenths below 165, in a spectrum that reaches 479. Half is carried by free paths of over 6.3 nm, in modes that hold 0.51% of the heat capacity. Half is carried by phonons that are faster than 2.6 km/s, and half by those that live longer than 2.1 ps. These medians follow whichever modes still carry the heat, so more scattering can raise them.", "By frequency, in steps of 50 cm⁻¹ from zero, the shares of the heat are 54, 30, 6, 2, 2 and 2%, with 4% above 300. By branch, counted from the lowest at each wavevector, the first 6 carry 23, 24, 14, 4, 9 and 2%, and the other 114 together 23%.", "These are the 8 modes with the largest shares of the heat on this mesh of 105 wavevectors, each with its number of equivalent wavevectors, its frequency, speed and lifetime, and their joint share: branch 3 at q = (0, 0, 1/5), ×2, 40 cm⁻¹, 4.7 km/s, 3.8 ps, 4.0%; branch 2 at q = (0, 0, 1/5), ×2, 24 cm⁻¹, 2.9 km/s, 8.5 ps, 3.5%; branch 2 at q = (0, 1/3, 0), ×2, 26 cm⁻¹, 2.8 km/s, 7.1 ps, 3.4%; branch 5 at q = (0, 1/3, 1/5), ×4, 60 cm⁻¹, 4.1 km/s, 2.1 ps, 3.4%; branch 1 at q = (0, 0, 1/5), ×2, 22 cm⁻¹, 2.7 km/s, 9.0 ps, 3.2%; branch 2 at q = (1/7, 0, 0), ×2, 26 cm⁻¹, 2.9 km/s, 7.1 ps, 3.2%; branch 3 at q = (1/7, 0, 0), ×2, 35 cm⁻¹, 3.8 km/s, 4.0 ps, 3.1%; branch 1 at q = (1/7, 0, 0), ×2, 25 cm⁻¹, 2.8 km/s, 7.1 ps, 3.0%. The modes nearest Γ also stand for the longer waves that the mesh misses, so their shares, and those of the lowest frequencies, depend on the mesh. The four-phonon rates are sampled at random, so the lifetime and share of a mode that is scattered mostly that way can be far off.", "It would be 8% higher without four-phonon scattering, the same with one isotope of each element, and the same by relaxation times. Tunnelling between modes gives 57% of it, or 0.65 W/(m K), which is left out of the shares of the heat above. Our own correction for the longest sound waves, which phono3py's mesh samples poorly, gives 9% of the conductivity. In grains of 100 nm, whose walls scatter every phonon, it is 1.10 W/(m K), or 96% as much. That includes 0.65 W/(m K) of tunnelling, which was calculated again with the walls' scattering added to the modes' widths. Of the heat in those grains, tunnelling aside, half is carried below 50 cm⁻¹ and nine tenths below 187, and the lowest three branches carry 59%. With tunnelling, the conductivity within such a grain is 1.10 W/(m K) along a, 1.07 along b and 1.14 along c. Tunnelling isn't calculated again for the mean values without four-phonon scattering and with one isotope of each element, but is held at 0.65 W/(m K).", "By the fitted force constants, the lowest optical mode at Γ is 65 cm⁻¹, moving the atoms mostly along c, with 37% of its kinetic energy on In, 36% on Sr (27% on Sr2) and 27% on F; and the lowest mode of the waves that double the cell, at q = (0, 1/2, 0), is 36 cm⁻¹, moving the atoms mostly along c, with 41% of its kinetic energy on Sr (21% on Sr1 and 20% on Sr2), 31% on F and 29% on In. Under 40 cm⁻¹ the fit can be off by tens of cm⁻¹, and can hide a weak instability. A mode can be low because its atoms are heavy, so these shares needn't show which atom is held most loosely.", "At 600 K its phonons are strongly damped. Heat then also shifts their frequencies, which is left out, and can change the value by a third or more.", "A separate calculation of its harmonic spectrum, by frozen waves, found no imaginary mode at its own wavevectors."]}, "run_times": {"this_property": ["Drawing of randomly displaced supercells: 8 s on 4 vCPUs (AMD EPYC).", "r²SCAN single point, 74 runs: from 11 s (120 atoms, 2 k-points) to 48 s (200 atoms, 4 k-points) on 16 vCPUs (AMD EPYC), summing to 27 min.", "r²SCAN DFPT permittivity and Born charges with their ground state (40 atoms, 24 k-points, further k-points of its own for the field's response): 5 s on one H100 GPU.", "phono3py and FourPhonon, phonon Boltzmann transport with three-phonon scattering and randomly sampled four-phonon processes, after a fit of force constants to given forces (40 atoms, 105 three-phonon q-points): 17 min on 16 vCPUs (AMD EPYC).", "Together these used 12 vCPU-hours and 5 s of an H100."]}}